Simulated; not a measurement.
{"formula": "Ba5Si3", "space_group": "P4/ncc", "property": "magnetic moments under pressure", "method": {"name": "r²SCAN, from cells of slightly less and more volume with the shape and atoms relaxed, at 0 K", "program": "dft", "known_error": "In our tests of r²SCAN on three strongly magnetic metals, the net moment's fall with pressure was within 12% of the measured one in two of them, but three times too small in YFe₂, and in 29 crystals whose d ln m/d ln V was 1 or more, another meta-GGA found no magnetic order in half, and typically differed by a factor of two in the rest."}, "caution": "The crystal's structure or ground state is in some doubt; see the notes after the results.", "values": {"log_moment_slope_with_log_volume": null, "hydrostatic_bulk_modulus_GPa": 26.4}, "structure": {"origin_choice": 2, "cell": {"a": 8.51, "c": 16.574}, "sites": [["Ba", "4c", 0.25, 0.25, 0.2166], ["Ba", "16g", 0.0515, 0.5813, 0.1096], ["Si", "4c", 0.25, 0.25, 0.0099], ["Si", "8f", 0.1486, 0.8514, 0.25]], "relaxed_in": "r²SCAN", "starting_structure": "a measured one from the Crystallography Open Database"}, "ground_state": {"method": "r²SCAN", "program": "dft", "energy_above_hull_meV_per_atom": 13, "magnetic_order": "ferromagnetic", "kind_of_order_is_decided_in_this_method": false}, "notes_on_the_results": {"notes": ["With 2% less and more volume (steps of 0.02 in ln V), and the shape and atoms relaxed, in the same magnetic order, the pressure changes by +0.55 and −0.51 GPa, which is a bulk modulus of 26.4 GPa. Each 1% of volume changes a by 0.33% and c by 0.34%.", "The moments are too weak for a slope, at 0.048 μB per atom. From the squeezed cell to the stretched one, the integral of the spin density's size is 0.052, 0.048 and 0.042 μB per atom.", "The remaining notes are on the crystal's structure and ground state.", "Learned potentials relaxed some other structures of this formula and put them higher, and DFT didn't calculate them, so one may still be lower.", "DFT often gives a metal weak moments that the real one lacks, so this one's may not be real."]}, "run_times": {"this_property": ["r²SCAN relaxation in a fixed cell, 7 runs (32 atoms, 72 k-points, spin-polarised): from 77 s (2 steps) to 2.8 min (5 steps) on 16 vCPUs (AMD EPYC), summing to 11 min."]}}